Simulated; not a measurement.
{"formula": "Ca2Cu[B(OH)4]2(OH)4", "space_group": "P-1", "property": "altermagnetism and spin splitting", "method": {"name": "r²SCAN+U (U = 3 eV on Cu)", "program": "dft", "known_error": "Its classing of a given order agreed with a second analysis for all 137 antiferromagnets in our tests, so it is as sure as the calculated order and structure."}, "notes": ["The remaining notes are on the crystal's structure and ground state.", "A real form can lie above another if it is made at high pressure or temperature. DFT can also misrank two forms, as r²SCAN puts rutile above anatase, and hcp Co above bcc.", "In our tests on ten oxides and oxychlorides of divalent Cu, the gap in r²SCAN with a U missed measured ones by 0.4 eV on average, and was from 1.0 too narrow to 0.4 too wide.", "r²SCAN+U can choose the wrong magnetic order, or give one to a crystal that really has none."], "values": {"is_altermagnet": false, "largest_spin_moment_within_a_sphere_μB": 0.69}, "structure": {"cell": {"a": 5.665, "b": 5.699, "c": 8.019, "alpha": 83.32, "beta": 70.83, "gamma": 89.15}, "sites": [["Ca", "2i", 0.2235, 0.4957, 0.762], ["Cu", "1a", 0, 0, 0], ["H", "2i", 0.0481, 0.0449, 0.6284], ["H", "2i", 0.2036, 0.2277, 0.1752], ["H", "2i", 0.1926, 0.6354, 0.3796], ["H", "2i", 0.3024, 0.7091, 0.0417], ["H", "2i", 0.4397, 0.0601, 0.898], ["H", "2i", 0.4819, -0.0041, 0.3835], ["B", "2i", 0.2497, 0.2822, 0.4096], ["O", "2i", 0.1032, 0.2114, 0.5971], ["O", "2i", 0.095, 0.243, 0.2977], ["O", "2i", 0.1456, 0.6929, 0.0205], ["O", "2i", 0.316, 0.1737, 0.947], ["O", "2i", 0.3241, 0.5322, 0.396], ["O", "2i", 0.4896, 0.1638, 0.3495]], "relaxed_in": "r²SCAN+U (U = 3 eV on Cu)", "starting_structure": "a measured one from the Crystallography Open Database"}, "ground_state": {"method": "r²SCAN+U", "program": "dft", "energy_above_hull_meV_per_atom": 7, "magnetic_order": "antiferromagnetic"}, "notes_on_the_results": {"notes": ["In the calculated order, spins are opposed in all of the Cu–Cu pairs at 5.67 Å and in all at 5.70 Å. The real crystal's pattern can be another.", "It isn't an altermagnet, since a translation takes one spin's atoms to the other's, which makes the two spins' bands the same at every k-point. None of the orders that were searched is one.", "The remaining notes are on the crystal's structure and ground state.", "The crystal lies 7 meV per atom above another structure of this formula, a measured one (COD 1565024) in space group P-1 too but with its atoms arranged differently."]}}